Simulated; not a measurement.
{"formula": "Ti3O(PO4)3", "space_group": "P2_1/m", "property": "Bader charges", "method": {"name": "r²SCAN+U (U = 1.4 eV on Ti), with Bader's analysis of the density", "program": "our DFT code", "known_error": "In our tests on over 100 crystals, our DFT code's and VASP's mean charges of an element differed by 0.01 e in the median, and by about 0.3 e at most, in perchlorates, where our DFT code's match a calculation with all the electrons."}, "notes": ["Sites are numbered by element in the order of the structure's list, and are given only where an element's atoms differ by 0.05 e or more.", "A Bader charge is not an oxidation state: in a salt it's usually smaller, and in an alloy it also counts how the atoms share the space.", "Our own script averages the atoms' charges, and gives any maximum of the density on a bond between two like atoms of a non-metal or metalloid to those atoms.", "The remaining notes are on the crystal's structure and ground state.", "r²SCAN+U can choose the wrong magnetic order, or give one to a crystal that really has none.", "A U can give moments to a compound with one d electron that really has none, as it does the metal SrVO₃, and VO₂, whose ions really pair."], "structure": {"cell": {"a": 7.674, "b": 6.349, "c": 10.287, "beta": 97.98}, "sites": [["Ti", "2a", 0, 0, 0], ["Ti", "2e", 0.2103, 0.25, 0.5568], ["Ti", "2e", 0.6464, 0.25, 0.8139], ["P", "2e", 0.2635, 0.25, 0.2311], ["P", "2e", 0.3002, 0.25, 0.8749], ["P", "2e", 0.7837, 0.25, 0.5196], ["O", "2e", 0.0909, 0.25, 0.1315], ["O", "2e", 0.2142, 0.25, 0.3731], ["O", "2e", 0.3379, 0.25, 0.7285], ["O", "2e", 0.4913, 0.25, 0.9448], ["O", "2e", 0.6655, 0.25, 0.6248], ["O", "2e", 0.8628, 0.25, 0.9009], ["O", "2e", 0.9818, 0.25, 0.5847], ["O", "4f", 0.1992, 0.0534, 0.903], ["O", "4f", 0.2451, 0.5518, 0.5643], ["O", "4f", 0.3682, 0.0541, 0.2087]], "relaxed_in": "r²SCAN+U (U = 1.4 eV on Ti)", "starting_structure": "a calculated one from the Materials Project"}, "values": {"mean_charges_e": {"Ti": 2.34, "P": 3.9, "O": -1.44}, "charges_of_unlike_sites_e": {"Ti1": 2.14, "Ti2": 2.46, "Ti3": 2.43, "O1": -1.52, "O2": -1.45, "O3": -1.44, "O4": -1.4, "O5": -1.5, "O6": -1.19, "O7": -1.38, "O8": -1.49, "O9": -1.46, "O10": -1.48}, "mean_basin_volumes_Å3": {"Ti": 7.7, "P": 2.8, "O": 16.1}}, "ground_state": {"method": "r²SCAN+U", "program": "our DFT code", "energy_above_hull_meV_per_atom": 33, "magnetic_order": "antiferromagnetic"}, "notes_on_the_results": {"notes": ["The basins leave out 3% of the cell, where the density is under 0.001 electrons per bohr³."]}, "run_times": {"this_property": ["Our DFT code, r²SCAN+U single point with Bader charges (38 atoms, 72 k-points, spin-polarised): 67 s on 16 vCPUs (AMD EPYC)."]}}